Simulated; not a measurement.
{"formula": "Ba2La2MgTi3O12", "space_group": "P-3", "property": "Bader charges", "method": {"name": "r²SCAN, with Bader's analysis of the density", "program": "our DFT code", "known_error": "In our tests on over 100 crystals, our DFT code's and VASP's mean charges of an element differed by 0.01 e in the median, and by about 0.3 e at most, in perchlorates, where our DFT code's match a calculation with all the electrons."}, "notes": ["Sites are numbered by element in the order of the structure's list, and are given only where an element's atoms differ by 0.05 e or more.", "A Bader charge is not an oxidation state: in a salt it's usually smaller, and in an alloy it also counts how the atoms share the space.", "Our own script averages the atoms' charges, and gives any maximum of the density on a bond between two like atoms of a non-metal or metalloid to those atoms.", "The remaining notes are on the crystal's structure and ground state.", "The gap in r²SCAN is typically 20 to 30% too narrow, by our tests."], "structure": {"cell": {"a": 5.627, "c": 27.26}, "sites": [["Ba", "2c", 0, 0, 0.3728], ["Ba", "2d", "1/3", "2/3", 0.2885], ["Ba", "2d", "1/3", "2/3", 0.5423], ["La", "2c", 0, 0, 0.1228], ["La", "2d", "1/3", "2/3", 0.0408], ["La", "2d", "1/3", "2/3", 0.7948], ["Mg", "1a", 0, 0, 0], ["Mg", "2d", "1/3", "2/3", 0.1638], ["Ti", "1b", 0, 0, 0.5], ["Ti", "2c", 0, 0, 0.2444], ["Ti", "2d", "1/3", "2/3", 0.4152], ["Ti", "2d", "1/3", "2/3", 0.6696], ["Ti", "2d", "1/3", "2/3", 0.9179], ["O", "6g", 0.001, 0.4963, 0.3729], ["O", "6g", 0.0116, 0.4368, 0.8774], ["O", "6g", 0.0955, 0.314, 0.2043], ["O", "6g", 0.1009, 0.7564, 0.9585], ["O", "6g", 0.1551, 0.3421, 0.7126], ["O", "6g", 0.1651, 0.8321, 0.4576]], "relaxed_in": "r²SCAN", "starting_structure": "a calculated one from the Materials Project"}, "values": {"mean_charges_e": {"Ba": 1.57, "La": 2.15, "Mg": 1.75, "Ti": 2.32, "O": -1.35}, "charges_of_unlike_sites_e": {"O1": -1.3, "O2": -1.39, "O3": -1.36, "O4": -1.39, "O5": -1.32, "O6": -1.3}, "mean_basin_volumes_Å3": {"Ba": 20.2, "La": 17.7, "Mg": 4.4, "Ti": 6.8, "O": 12.4}}, "ground_state": {"method": "r²SCAN", "program": "our DFT code", "energy_above_hull_meV_per_atom": 9, "magnetic_order": "none"}, "notes_on_the_results": {"notes": ["The remaining notes are on the crystal's structure and ground state.", "The crystal's relaxation began in space group P-1 with 60 atoms in the primitive cell, and ended within 0.03 Å of the higher symmetry of space group P-3."]}, "run_times": {"this_property": ["Our DFT code, r²SCAN single point with Bader charges (60 atoms, 70 k-points): 3.5 min on 16 vCPUs (Intel Xeon)."]}}